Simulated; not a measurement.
{"formula": "C38H30N2O2", "space_group": "P-1", "property": "Bader charges", "method": {"name": "r²SCAN+rVV10, with Bader's analysis of the density", "program": "our DFT code", "known_error": "In our tests on over 100 crystals, our DFT code's and VASP's mean charges of an element differed by 0.01 e in the median, and by about 0.3 e at most, in perchlorates, where our DFT code's match a calculation with all the electrons."}, "notes": ["Sites are numbered by element in the order of the structure's list, and are given only where an element's atoms differ by 0.05 e or more.", "A Bader charge is not an oxidation state: in a salt it's usually smaller, and in an alloy it also counts how the atoms share the space.", "Our own script averages the atoms' charges, and gives any maximum of the density on a bond between two like atoms of a non-metal or metalloid to those atoms.", "The remaining notes are on the crystal's structure and ground state.", "In a crystal of molecules, the gap in r²SCAN+rVV10 was typically 35 to 45% narrower than by G₀W₀ in our tests."], "structure": {"cell": {"a": 5.846, "b": 8.529, "c": 14.434, "alpha": 88.5, "beta": 84.79, "gamma": 70.54}, "sites": [["C", "2i", 0.0078, 0.3944, 0.173], ["C", "2i", 0.0651, 0.6864, 0.9777], ["C", "2i", 0.0493, 0.2422, 0.3708], ["C", "2i", 0.0936, 0.5138, 0.7348], ["C", "2i", 0.0593, 0.3994, 0.3444], ["C", "2i", 0.1119, 0.3313, 0.7482], ["C", "2i", 0.1595, -0.0025, 0.7841], ["C", "2i", 0.0662, 0.8786, 0.2003], ["C", "2i", 0.09, 0.7132, 0.2184], ["C", "2i", 0.1519, 0.6041, 0.8935], ["C", "2i", 0.1739, 0.1564, 0.4439], ["C", "2i", 0.1827, 0.23, 0.0026], ["C", "2i", 0.197, 0.4685, 0.3925], ["C", "2i", 0.2564, 0.3134, 0.1524], ["C", "2i", 0.3359, 0.206, 0.7318], ["C", "2i", 0.3595, 0.0404, 0.7489], ["C", "2i", 0.3106, 0.2259, 0.4927], ["C", "2i", 0.3246, 0.381, 0.466], ["C", "2i", 0.3434, 0.2311, 0.0677], ["H", "2i", 0.0613, 0.811, 0.6657], ["H", "2i", 0.1787, 0.8692, 0.8005], ["H", "2i", 0.1912, 0.6839, 0.0287], ["H", "2i", 0.1644, 0.0348, 0.463], ["H", "2i", 0.2012, 0.5922, 0.3764], ["H", "2i", 0.2495, 0.166, 0.9365], ["H", "2i", 0.2231, 0.9109, 0.1723], ["H", "2i", 0.2667, 0.6179, 0.205], ["H", "2i", 0.345, 0.5391, 0.8787], ["H", "2i", 0.3887, 0.4831, 0.652], ["H", "2i", 0.3833, 0.3138, 0.2027], ["H", "2i", 0.4059, 0.1625, 0.5509], ["H", "2i", 0.4953, 0.2377, 0.707], ["H", "2i", 0.5363, 0.9456, 0.736], ["H", "2i", 0.4628, 0.8331, 0.9468], ["O", "2i", 0.3303, 0.5265, 0.715], ["N", "2i", 0.4633, 0.4447, 0.5194]], "relaxed_in": "r²SCAN+rVV10", "starting_structure": "a measured one from the Crystallography Open Database"}, "values": {"mean_charges_e": {"C": 0.01, "H": 0.1, "O": -1.15, "N": -0.55}, "charges_of_unlike_sites_e": {"C1": -0.04, "C2": -0.03, "C3": -0.04, "C4": 0.56, "C5": -0.02, "C6": -0.05, "C7": -0.05, "C8": -0.05, "C9": -0.06, "C10": -0.03, "C11": -0.03, "C12": -0.04, "C13": -0.02, "C14": -0.06, "C15": -0.05, "C16": -0.05, "C17": -0.03, "C18": 0.37, "C19": -0.04, "H1": 0.08, "H2": 0.07, "H3": 0.05, "H4": 0.05, "H5": 0.08, "H6": 0.06, "H7": 0.06, "H8": 0.06, "H9": 0.06, "H10": 0.59, "H11": 0.05, "H12": 0.08, "H13": 0.05, "H14": 0.05, "H15": 0.05}, "mean_basin_volumes_Å3": {"C": 10.7, "H": 6.2, "O": 14.6, "N": 13.0}}, "ground_state": {"method": "r²SCAN+rVV10", "program": "our DFT code", "energy_above_hull_meV_per_atom": 205, "magnetic_order": "none"}, "notes_on_the_results": {"notes": ["The basins leave out 4% of the cell, where the density is under 0.001 electrons per bohr³."]}, "run_times": {"this_property": ["Our DFT code, r²SCAN+rVV10 single point with Bader charges (72 atoms, 80 k-points): 25 s on 16 vCPUs (AMD EPYC)."]}}